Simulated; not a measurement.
{"formula": "Cd2BeBr6", "space_group": "C2/c", "property": "orbital make-up of the electronic states", "method": {"name": "r²SCAN+rVV10, with Löwdin's projections of the states", "program": "our DFT code", "known_error": "In our tests on 61 crystals, our DFT code and VASP agreed within 0.05 eV on a centre and 1 point on a share nine times in ten, but another choice of orbitals often changes a share by 10 to 60% of itself, and typically moves a centre by 0.1 eV, or by 0.3 for an early metal's d and 0.7 for a metal's p."}, "notes": ["Our DFT code projects the states on free atoms' orbitals, made orthogonal by Löwdin's method, and our own script averages over energy, so counts and shares are approximate.", "A shell's centre is the mean energy of the middle 80% of its filled states, over all its element's atoms, and its marks are the means around their 10% and 90% points. Its count includes its share of the bonds, so a formally empty shell has one too.", "In our tests against measurement (in arXiv:1505.05245 and arXiv:2007.11150), r²SCAN put the d states of Zn and Cd 1.6 to 3.2 eV too high.", "Energies are from the valence-band top, and states are counted down to −17 eV. A shell may have gaps between its marks, so its centre is a mean and needn't be a level. Weight in a distant band can pull a mark far out, and the centre too.", "The shares of the highest filled and the lowest empty state are means over any states that are degenerate with them. Those within 0.3 eV can differ, since a flatter band nearby can outweigh that state.", "These states are calculated without spin–orbit coupling, which would split Br 4p.", "The remaining notes are on the crystal's structure and ground state.", "The gap of a halide in r²SCAN+rVV10 is typically 25 to 35% too narrow, by our tests."], "caution": "Some of these results are doubtful; see the notes after them.", "values": {"filled_shells": {"Cd 4d": {"electrons_per_atom": 10.0, "centre_eV": -7.17, "lower_mark_eV": -7.3, "upper_mark_eV": -7.0}, "Br 4p": {"electrons_per_atom": 5.5, "centre_eV": -1.5, "lower_mark_eV": -3.5, "upper_mark_eV": -0.3}}, "shares_within_0.3_eV_of_the_valence_band_top_percent": {"Br 4p": 97, "Cd 4d": 2, "the rest": 1}, "shares_within_0.3_eV_of_the_conduction_band_bottom_percent": {"Br 4p": 23, "the rest": 76}, "shares_of_the_highest_filled_state_percent": {"Br 4p": 98, "Cd 4d": 2, "the rest": 1}, "shares_of_the_lowest_empty_state_percent": {"Br 4p": 21, "the rest": 79}}, "structure": {"cell": {"a": 14.12, "b": 13.824, "c": 6.396, "beta": 121.63}, "sites": [["Cd", "8f", 0.2082, 0.0936, 0.4346], ["Be", "4e", 0, 0.3254, 0.25], ["Br", "8f", 0.1093, 0.4108, 0.5805], ["Br", "8f", 0.1074, 0.2478, 0.1531], ["Br", "8f", 0.1357, 0.0809, 0.7308]], "relaxed_in": "r²SCAN+rVV10", "starting_structure": "a calculated one from the Alexandria database"}, "ground_state": {"method": "r²SCAN+rVV10", "program": "our DFT code", "energy_above_hull_meV_per_atom": 65, "magnetic_order": "none"}, "notes_on_the_results": {"notes": ["The rest of the states lies in shells that aren't named, such as most elements' outer s, or in no orbital, as between the atoms. At the conduction-band bottom it is so large that the named shells are a poor description. Most metals' empty p shells aren't projected on, so their neighbours' counts and shares take in part of that weight.", "The remaining notes are on the crystal's structure and ground state.", "The crystal's relaxation moved far from the starting structure."]}, "run_times": {"this_property": ["Our DFT code, r²SCAN+rVV10 single point with density of states (18 atoms, 45 k-points, 360-point k-mesh for the density of states): 55 s on 16 vCPUs (Intel Xeon)."]}}